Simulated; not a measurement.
{"formula": "Ca6CuAg2", "space_group": "Immm", "property": "electric field gradients and quadrupole couplings", "method": {"name": "r²SCAN", "program": "dft", "known_error": "In our tests on 74 crystals, 83 quadrupole couplings of various elements lay typically 10% from the measured ones, and within 25% four times in five, though small ones can be far off."}, "notes": ["The gradients are for atoms at rest. Vzz is the tensor's principal value of largest size. A coupling is the size of eQVzz/h, for the isotope's tabulated quadrupole moment Q (Stone, IAEA, INDC(NDS)-0833, 2021). A site's number counts its element's sites in the structure's order."], "caution": "Some of these results are doubtful; see the notes after them.", "values": {"sites": {"Ca1": {"Vzz_1e21_V_per_m2": 1.3, "asymmetry": 0.49, "isotope": "43Ca", "quadrupole_coupling_size_MHz": 1.29, "highest_NQR_line_MHz": 0.269}, "Ca2": {"Vzz_1e21_V_per_m2": -0.7, "asymmetry": 0.13, "isotope": "43Ca", "quadrupole_coupling_size_MHz": 0.688, "highest_NQR_line_MHz": 0.147}, "Ca3": {"Vzz_1e21_V_per_m2": -1.61, "asymmetry": 0.23, "isotope": "43Ca", "quadrupole_coupling_size_MHz": 1.59, "highest_NQR_line_MHz": 0.339}, "Cu1": {"Vzz_1e21_V_per_m2": -0.68, "asymmetry": 0.7, "Vzz_axis": "along c", "isotope": "63Cu", "quadrupole_coupling_size_MHz": 3.59, "highest_NQR_line_MHz": 1.94}, "Cu2": {"Vzz_1e21_V_per_m2": -1.15, "asymmetry": 0.93, "Vzz_axis": "along a", "isotope": "63Cu", "quadrupole_coupling_size_MHz": 6.11, "highest_NQR_line_MHz": 3.46}, "Ag1": {"Vzz_1e21_V_per_m2": 3.65, "asymmetry": 0.58}, "Ag2": {"Vzz_1e21_V_per_m2": 3.77, "asymmetry": 0.05}}}, "structure": {"cell": {"a": 9.96, "b": 10.186, "c": 10.862}, "sites": [["Ca", "8l", 0, 0.1881, 0.2464], ["Ca", "8m", 0.3003, 0, 0.3339], ["Ca", "8n", 0.2717, 0.1745, 0], ["Cu", "2a", 0, 0, 0], ["Cu", "2c", 0.5, 0.5, 0], ["Ag", "4g", 0, 0.3406, 0], ["Ag", "4j", 0.5, 0, 0.127]], "relaxed_in": "r²SCAN", "starting_structure": "a calculated one from the Alexandria database"}, "ground_state": {"method": "r²SCAN", "program": "dft", "energy_above_hull_meV_per_atom": 78, "magnetic_order": "none"}, "notes_on_the_results": {"notes": ["At Cu2, a coarser mesh of k-points changes the gradient by 6%.", "By Löwdin's projections, Cu1's d orbitals hold 9.80 electrons, and dxy + dx²−y² − (dxz + dyz)/2 − dz² is 0.00, with z along the axis of Vzz; Cu2's d orbitals hold 9.82 electrons, and dxy + dx²−y² − (dxz + dyz)/2 − dz² is 0.00, with z along the axis of Vzz. These counts move charge from anions to cations, so they compare only between sites with like neighbours, and to about 0.03 electron. A positive imbalance makes Vzz more positive, but uneven p orbitals, which aren't counted, often outweigh it.", "At Ca1, Ca2, Ca3, Ag1 and Ag2, a coarser mesh of k-points may change the gradient by up to a quarter, or by 0.04 × 10²¹ V/m² where it is small.", "Where the asymmetry is near 1, Vzz's sign and axis say little."]}, "run_times": {"this_property": ["r²SCAN single point with electric field gradients, 2 runs (18 atoms): 29 s (192 k-points) and 39 s (7×7×7 k-mesh) on 16 vCPUs (Intel Xeon).", "r²SCAN single point (18 atoms, 192 k-points): 41 s on 16 vCPUs (Intel Xeon).", "Together these used 29 vCPU-minutes."]}}